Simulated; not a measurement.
{"formula": "RbNaS", "space_group": "P4/nmm", "property": "dielectric response", "method": {"name": "r²SCAN perturbation theory for the field, and r²SCAN+rVV10 finite displacements for the vibrations, at 0 K", "program": "dft", "known_error": "In our tests against measurements, in r²SCAN, electronic permittivities of main-group and closed-shell compounds were typically 4% too high (65 crystals), and static ones under 20 were 4% off (85, mostly measured at room temperature)."}, "notes": ["The indices and the reflectance, at normal incidence, hold well below the gap and above the vibrations, and the polarisability is by Clausius and Mossotti's relation. A single permittivity is a mean over directions, and the single index and the reflectance follow from the mean electronic permittivity. The principal indices are listed lowest first, and the birefringence is their spread.", "Tensors have x along a and y in the plane of a and b, and a Born tensor is that of the atom at its site's listed position, with a row for each direction of the field.", "The listed frequencies are harmonic, at Γ and transverse, with each degenerate set given once. Stability away from Γ wasn't calculated.", "The remaining notes are on the crystal's structure and ground state.", "The gap in r²SCAN+rVV10 is typically 20 to 30% too narrow, by our tests."], "caution": "The crystal's structure or ground state is in some doubt; see the notes after the results.", "structure": {"origin_choice": 2, "cell": {"a": 4.664, "c": 7.508}, "sites": [["Rb", "2c", 0.25, 0.25, 0.3509], ["Na", "2a", 0.75, 0.25, 0], ["S", "2c", 0.25, 0.25, 0.7943]], "relaxed_in": "r²SCAN+rVV10", "starting_structure": "a measured one from the Crystallography Open Database"}, "values": {"static_permittivity": 7.37, "electronic_permittivity": 3.31, "ionic_permittivity": 4.05, "refractive_index": 1.82, "principal_refractive_indices": [1.817, 1.817, 1.825], "birefringence": 0.008, "reflectance_below_the_gap": 0.085, "electronic_polarisability_Å3_per_formula_unit": 8.49, "static_permittivity_tensor": [[7.59, 0, 0], [0, 7.59, 0], [0, 0, 6.92]], "electronic_permittivity_tensor": [[3.3, 0, 0], [0, 3.3, 0], [0, 0, 3.33]], "born_charges_e": [{"site": "Rb", "mean": 1.11, "tensor": [[1.09, 0, 0], [0, 1.09, 0], [0, 0, 1.15]]}, {"site": "Na", "mean": 0.92, "tensor": [[0.96, 0, 0], [0, 0.96, 0], [0, 0, 0.84]]}, {"site": "S", "mean": -2.03, "tensor": [[-2.05, 0, 0], [0, -2.05, 0], [0, 0, -1.99]]}], "infrared_active_frequencies_cm-1": [89, 126, 204, 234], "permittivity_that_each_adds": [1.33, 0.81, 1.53, 0.39], "other_optical_frequencies_cm-1": [67, 89, 147, 162, 200, 225], "highest_polar_longitudinal_frequency_cm-1": 279}, "ground_state": {"method": "r²SCAN+rVV10", "program": "dft", "energy_above_hull_meV_per_atom": 0, "magnetic_order": "none"}, "notes_on_the_results": {"notes": ["Of the 4.05 that the ions add to the mean permittivity, 1.53 comes from the vibration at 204 cm⁻¹ (kinetic energy 53% Na and 47% S), 1.33 from that at 89 cm⁻¹ (39% Rb, 31% Na and 30% S) and 0.81 from that at 126 cm⁻¹ (48% S, 38% Rb and 14% Na). The polar vibrations' mean frequency, weighted by what each adds and taken over inverse squares, is 124 cm⁻¹.", "The lowest optical vibration's kinetic energy is 98% Rb, and the highest one's 69% Na and 30% S.", "The structure's symmetry forbids piezoelectricity.", "The remaining notes are on the crystal's structure and ground state.", "Learned potentials relaxed some other structures of this formula and put them higher, and DFT didn't calculate them, so one may still be lower."]}, "run_times": {"this_property": ["r²SCAN+rVV10 finite-difference Γ-point phonons with their ground state (6 atoms, 75 k-points): 38 s on 4 vCPUs (Intel Xeon Platinum 8375C).", "r²SCAN DFPT permittivity and Born charges with their ground state (6 atoms, 75 k-points, further k-points of its own for the field's response): 13 s on 4 vCPUs (AMD EPYC).", "Together these used 3.4 vCPU-minutes."]}}